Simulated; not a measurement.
{"formula": "Y2Ir5GeB2", "space_group": "P4/mbm", "property": "plasma frequency and Fermi velocity", "method": {"name": "r²SCAN", "program": "The DFT code and BoltzTraP2 26.3.1", "known_error": "In our tests on 28 metals, its plasma frequencies missed the measured ones by 13% in the median and were mostly too high, most of all in the magnets Fe and FeSn, at 1.7 and 2.6 times the measured."}, "notes": ["BoltzTraP2 interpolated the bands from 200 irreducible k-points. The sums over the Fermi surface are at 300 K, without spin–orbit coupling. The plasma frequency is Drude's, unscreened. All electrons are taken to have one mean free path λ, which isn't calculated. Correlations that make electrons heavier are left out."], "structure": {"cell": {"a": 9.42, "c": 3.242}, "sites": [["Y", "4g", 0.1766, 0.6766, 0], ["Ir", "2c", 0, 0.5, 0.5], ["Ir", "8j", 0.069, 0.2185, 0.5], ["Ge", "2a", 0, 0, 0], ["B", "4g", 0.3784, 0.8784, 0]], "relaxed_in": "r²SCAN", "starting_structure": "a calculated one from the Alexandria database"}, "values": {"plasma_frequency_eV": 3.42, "rms_fermi_velocity_1e5_m_per_s": 5.3, "resistivity_times_mean_free_path_1e-16_ohm_m2": 24.0, "lowest_plasma_frequency_eV": 1.83, "highest_plasma_frequency_eV": 5.34, "resistivity_times_mean_free_path_along_best_axis_1e-16_ohm_m2": 10.4, "resistivity_times_mean_free_path_along_worst_axis_1e-16_ohm_m2": 69.5}, "ground_state": {"method": "r²SCAN", "program": "dft", "energy_above_hull_meV_per_atom": 78, "magnetic_order": "none"}, "notes_on_the_results": {"notes": ["The plasma frequency is 1.83 eV in the ab plane and 5.34 along c, with a root mean square of 3.42. On their own k-mesh, these sums have 0.23 states per eV and atom at the Fermi level.", "The resistivity times λ is 69.5 × 10⁻¹⁶ Ω m² in the ab plane and 10.4 along c, with a harmonic mean of 24.0."]}, "run_times": {"this_property": ["r²SCAN single point with band energies, 5 runs (20 atoms, 144 k-points): from 13 s (bands at 200 k-points) to 62 s (bands at 320 k-points) on 16 vCPUs, summing to 2.8 min.", "BoltzTraP2, band interpolation and Boltzmann transport, 3 runs (20 atoms, 10 bands): from 3 s (90 irreducible k-points) to 4 s (200 irreducible k-points) on 4 vCPUs (AMD EPYC), summing to 11 s.", "Together these used 45 vCPU-minutes."]}}